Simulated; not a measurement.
{"layers_of": "Cl", "formula": "Cl", "series": "Only the coverage changes.", "face": "IrAl(110)", "about": "Part of a network of reactions for the thermal atomic layer deposition of IrAl on itself. The slab was cut from the crystal at rev-vdW-DF2's lattice (a = 3.006 Å), and is 6.5 Å thick, with its lowest 50% of atoms held and Al and Ir outermost. In rev-vdW-DF2 it had the lowest surface energy, by only 1 to 3%, of 8 endings of 5 low-index faces that aren't polar, each in its smallest cell, at chemical potentials midway between those of the film's equilibria with its two neighbouring solids. In rev-vdW-DF2's tests of this slab with Cl, CO and an adatom, a finer k-mesh than the energies' moved an energy of adsorption by up to 0.04 eV (2.2%), a wider cell (where the site was the same) by 0.02 eV (1.0%), and more held layers by 0.08 eV (4.1%), where the percentages are of those energies' mean size.", "method": "Plane-wave PAW DFT in our DFT code. rev-vdW-DF2 made the structures and vibrations, from starts that learned potentials proposed, and r²SCAN+rVV10, optB88-vdW and RPBE are single points on those structures. optB88-vdW is close kin to rev-vdW-DF2, so their agreement shows little. RPBE has no dispersion, so it binds large fragments too weakly, to the slab and to each other. A star marks what is adsorbed. Energies are electronic, with no zero-point energy unless they say so. PET-MAD ran with D3 dispersion. The slab is Al32Ir32, with its lowest 32 atoms held, in a cell of 1.02 nm² by 22.5 Å, with a dipole correction. Its k-mesh is 2×2 shifted for structures and 3×3 for energies, which are extrapolated from a Gaussian smearing of 0.2 eV. Each energy had a search for lower electronic states. rev-vdW-DF2's also tested for a magnet, and the other methods have spin only where it found one. Each layer is the lowest that was found with every copy whole and touching the slab, and with no atom of the slab over about 1.8 Å from its site. It has to repeat with the cell, so an order that doesn't fit is missed. Copies may not come within bonding distance, of about 1.25 single bonds, except by metal, Si or B atoms, or as bare P. Nothing here tests a layer against breaking up, or against a compound of the film.", "known_errors": ["Against 9 binding energies of H, O and small molecules on Ru, Rh and Ir, derived from measurements, the mean absolute error was 0.33 eV (29% of the mean size) in rev-vdW-DF2, 0.49 (43%) in r²SCAN+rVV10, 0.33 (29%) in optB88-vdW and 0.29 (25%) in RPBE. In rev-vdW-DF2, all of them were too strong. RPBE's error is mostly that of NH₃ and two alkanes, which it binds too weakly or not at all. In rev-vdW-DF2, 7 differences between them of over 0.2 eV (0.61 on average) were 25% off, and 100% had the right sign. So rev-vdW-DF2 missed our pass mark (0.2 eV and 25%, with differences under 50% off and 85% right in sign). Trends between faces are barely tested. No measured case had a halogen, a precursor or a large ligand, or was on Mo or a compound.", "Against the 7 densest layers seen in vacuum on Ru and Rh, the mean absolute error was 0.10 of a layer (17% of the mean size) in rev-vdW-DF2, 0.14 (23%) in r²SCAN+rVV10, 0.10 (17%) in optB88-vdW and 0.08 (14%) in RPBE. Ours end where one more molecule binds by under 30 kT, partly at assumed temperatures, and Cl's and Br's were 56% and 31% too dense in rev-vdW-DF2, though slow sticking may limit the measured ones. Against 2 measured falls of binding with coverage on Ru, the mean absolute error was 0.18 eV (41% of the mean size) in rev-vdW-DF2, 0.15 (34%) in r²SCAN+rVV10, 0.18 (40%) in optB88-vdW and 0.07 (16%) in RPBE. So rev-vdW-DF2 met our pass mark (20% in the layers, and 0.2 eV and 50% in the falls). No measured case was of a large ligand, or on Mo or a compound.", "For 42 random fragments and faces, a search twice as long from another seed differed by 0.010 eV a copy on average over 216 counts (4% of their mean change with coverage), and 0.24 at worst, where no atom of the slab had moved by over 0.8 Å. Where one had, it was 0.037 eV a copy on average over 69 counts (11% of their mean change with coverage), and 0.23 at worst.", "In 54 random cases with no spin in the narrower cells, VASP's r²SCAN+rVV10 gave the changes in a copy's mean energy with coverage within 0.011 eV of this program's on average (2.4% of their mean size), and 0.05 eV at worst."], "search": "At each count the learned potential PET-MAD began 64 to 96 relaxations, of ordered and random arrangements and of changes to the lowest. Another learned potential also ranked the lowest, with short anneals. DFT relaxed up to 4 of each count, and a lower one may exist.", "reaction": "½ Cl2(g) → Cl*", "how_to_read": "A further copy's energy is the mean for those added since the row before. Structures have z from the clean slab's highest atom. Only the last listed copy vibrates, with everything else still, and it needn't be a typical one.", "clean_face_in_rev-vdW-DF2": {"sides_Å": [[10.41, 0.0], [-3.47, 9.82]], "repeats_of_its_smallest_cell": 8, "work_function_eV": 5.22, "highest_atoms_Å": "Al 6.94 6.14 -2.25; Al 1.74 6.14 -2.25; Al 5.21 3.68 -2.25; Al 8.68 1.23 -2.25; Al 0.00 3.68 -2.25; Al 3.47 1.23 -2.25; Al 3.47 8.59 -2.25; Al -1.74 8.59 -2.25; Ir 4.34 6.14 -2.33; Ir -0.87 6.14 -2.33; Ir 2.60 3.68 -2.33; Ir 6.08 1.23 -2.33; Ir 7.81 3.68 -2.33; Ir 0.87 1.23 -2.33; Ir 0.87 8.59 -2.33; Ir 6.08 8.59 -2.33; Al 5.21 7.36 0.00; Al 0.00 7.36 0.00; Al 3.47 4.91 0.00; Al 6.94 2.45 0.00; Al -1.73 4.91 0.00; Al 1.74 2.45 0.00; Al 5.21 0.00 0.00; Al 0.00 0.00 0.00; Ir 6.08 4.91 -0.25; Ir 0.87 4.91 -0.25; Ir 4.34 2.45 -0.24; Ir 7.81 0.00 -0.24; Ir -0.87 2.45 -0.24; Ir 2.60 0.00 -0.24; Ir 2.60 7.36 -0.25; Ir -2.60 7.36 -0.25"}, "layers": [{"copies": 1, "per_nm²": 1.0, "each_further_copy_eV": {"rev-vdW-DF2": -1.89, "r²SCAN+rVV10": -2.07, "optB88-vdW": -1.89, "RPBE": -1.48, "range": "0.59 eV, 32% of their mean size (0.18 eV without RPBE)", "signs": "agree"}, "in_rev-vdW-DF2": {"copies_by_their_bonds": {"Cl to 2 Al and 1 Ir": 1}, "bonds_to_the_slab_Å": {"Cl–Al": "2.56 to 2.60", "Cl–Ir": "2.50"}, "mean_bader_charge_e": -0.66, "work_function_eV": 5.21, "largest_move_of_a_slab_atom_Å": 0.13, "the_last_copy's_wavenumbers_cm-1": "52 112 225", "structure_Å": "Cl 6.82 0.74 1.86"}}, {"copies": 3, "per_nm²": 2.9, "each_further_copy_eV": {"rev-vdW-DF2": -1.97, "r²SCAN+rVV10": -2.18, "optB88-vdW": -1.98, "RPBE": -1.56, "range": "0.62 eV, 32% of their mean size (0.21 eV without RPBE)", "signs": "agree"}, "mean_of_all_copies_eV": {"rev-vdW-DF2": -1.94, "r²SCAN+rVV10": -2.14, "optB88-vdW": -1.95, "RPBE": -1.53}, "in_rev-vdW-DF2": {"copies_by_their_bonds": {"Cl to 2 Al and 1 Ir": 2, "Cl to 1 Al and 1 Ir": 1}, "bonds_to_the_slab_Å": {"Cl–Al": "2.38 to 2.65", "Cl–Ir": "2.50 to 2.51"}, "to_the_nearest_other_copy_Å": "3.61 to 3.88", "mean_bader_charge_e": -0.65, "work_function_eV": 5.28, "largest_move_of_a_slab_atom_Å": 0.14, "the_last_copy_is_bonded": "Cl to 2 Al and 1 Ir", "the_last_copy's_wavenumbers_cm-1": "65 114 223", "structure_Å": "Cl 1.83 4.15 1.86; Cl 3.77 7.19 1.93; Cl 8.51 3.13 1.86"}}, {"copies": 5, "per_nm²": 4.9, "each_further_copy_eV": {"rev-vdW-DF2": -1.94, "r²SCAN+rVV10": -2.15, "optB88-vdW": -1.96, "RPBE": -1.53, "range": "0.62 eV, 33% of their mean size (0.21 eV without RPBE)", "signs": "agree"}, "mean_of_all_copies_eV": {"rev-vdW-DF2": -1.94, "r²SCAN+rVV10": -2.15, "optB88-vdW": -1.96, "RPBE": -1.53}, "in_rev-vdW-DF2": {"copies_by_their_bonds": {"Cl to 1 Al and 1 Ir": 4, "Cl to 2 Al and 1 Ir": 1}, "bonds_to_the_slab_Å": {"Cl–Al": "2.35 to 2.59", "Cl–Ir": "2.51 to 2.53"}, "to_the_nearest_other_copy_Å": "3.60 to 4.10", "mean_bader_charge_e": -0.63, "work_function_eV": 5.44, "largest_move_of_a_slab_atom_Å": 0.19, "the_last_copy_is_bonded": "Cl to 1 Al and 1 Ir", "the_last_copy's_wavenumbers_cm-1": "61 135 240", "structure_Å": "Cl 5.49 2.47 1.95; Cl 4.82 8.82 1.96; Cl -2.06 6.36 1.93; Cl 0.21 9.16 1.81; Cl 0.24 2.36 1.97"}}, {"copies": 6, "per_nm²": 5.9, "each_further_copy_eV": {"rev-vdW-DF2": -2.01, "r²SCAN+rVV10": -2.21, "optB88-vdW": -2.02, "RPBE": -1.54, "range": "0.67 eV, 34% of their mean size (0.20 eV without RPBE)", "signs": "agree"}, "mean_of_all_copies_eV": {"rev-vdW-DF2": -1.95, "r²SCAN+rVV10": -2.16, "optB88-vdW": -1.97, "RPBE": -1.53}, "in_rev-vdW-DF2": {"copies_by_their_bonds": {"Cl to 1 Al and 1 Ir": 4, "Cl to 2 Al and 1 Ir": 2}, "bonds_to_the_slab_Å": {"Cl–Al": "2.35 to 2.59", "Cl–Ir": "2.49 to 2.55"}, "to_the_nearest_other_copy_Å": "3.64 to 3.65", "mean_bader_charge_e": -0.63, "work_function_eV": 5.52, "largest_move_of_a_slab_atom_Å": 0.22, "the_last_copy_is_bonded": "Cl to 2 Al and 1 Ir", "the_last_copy's_wavenumbers_cm-1": "71 122 235", "structure_Å": "Cl 5.44 2.43 1.96; Cl 4.72 8.77 1.95; Cl -2.21 6.34 1.96; Cl 1.99 4.90 1.95; Cl 0.21 9.05 1.79; Cl 0.05 1.81 1.88"}}, {"copies": 7, "per_nm²": 6.8, "each_further_copy_eV": {"rev-vdW-DF2": -1.75, "r²SCAN+rVV10": -1.89, "optB88-vdW": -1.78, "RPBE": -1.14, "range": "0.75 eV, 46% of their mean size (0.14 eV without RPBE)", "signs": "agree"}, "mean_of_all_copies_eV": {"rev-vdW-DF2": -1.92, "r²SCAN+rVV10": -2.12, "optB88-vdW": -1.94, "RPBE": -1.48}, "in_rev-vdW-DF2": {"copies_by_their_bonds": {"Cl to 1 Al and 1 Ir": 4, "Cl to 2 Al and 1 Ir": 3}, "bonds_to_the_slab_Å": {"Cl–Al": "2.37 to 2.55", "Cl–Ir": "2.49 to 2.56"}, "to_the_nearest_other_copy_Å": "3.39 to 3.44", "mean_bader_charge_e": -0.64, "work_function_eV": 5.52, "largest_move_of_a_slab_atom_Å": 0.22, "the_last_copy_is_bonded": "Cl to 2 Al and 1 Ir", "the_last_copy's_wavenumbers_cm-1": "139 146 229", "structure_Å": "Cl 5.38 2.15 1.94; Cl 4.80 8.98 1.98; Cl -1.98 6.48 1.95; Cl 1.81 4.74 1.98; Cl 0.27 9.01 1.74; Cl 0.08 1.77 1.86; Cl 5.14 5.57 1.90"}}, {"copies": 8, "per_nm²": 7.8, "each_further_copy_eV": {"rev-vdW-DF2": -1.72, "r²SCAN+rVV10": -1.71, "optB88-vdW": -1.78, "RPBE": -1.17, "range": "0.61 eV, 38% of their mean size (0.07 eV without RPBE)", "signs": "agree"}, "mean_of_all_copies_eV": {"rev-vdW-DF2": -1.9, "r²SCAN+rVV10": -2.07, "optB88-vdW": -1.92, "RPBE": -1.44}, "in_rev-vdW-DF2": {"copies_by_their_bonds": {"Cl to 2 Al and 1 Ir": 8}, "bonds_to_the_slab_Å": {"Cl–Al": "2.55 to 2.56", "Cl–Ir": "2.52"}, "to_the_nearest_other_copy_Å": "3.64", "mean_bader_charge_e": -0.65, "work_function_eV": 5.58, "largest_move_of_a_slab_atom_Å": 0.13, "the_last_copy's_wavenumbers_cm-1": "97 119 226", "structure_Å": "Cl 8.65 3.08 1.91; Cl 1.76 4.27 1.91; Cl 1.71 7.99 1.91; Cl 5.23 9.19 1.91; Cl 5.23 1.82 1.91; Cl 5.18 5.54 1.91; Cl -1.71 6.73 1.91; Cl 1.70 0.63 1.91"}}, {"copies": 9, "per_nm²": 8.8, "each_further_copy_eV": {"rev-vdW-DF2": -0.73, "r²SCAN+rVV10": -0.89, "optB88-vdW": -0.77, "RPBE": -0.07, "range": "0.82 eV, 133% of their mean size (0.16 eV without RPBE)", "signs": "agree"}, "mean_of_all_copies_eV": {"rev-vdW-DF2": -1.77, "r²SCAN+rVV10": -1.94, "optB88-vdW": -1.79, "RPBE": -1.29}, "in_rev-vdW-DF2": {"copies_by_their_bonds": {"Cl to 2 Al and 1 Ir": 4, "Cl to 1 Ir": 2, "Cl to 1 Al and 1 Ir": 2, "Cl to 1 Al": 1}, "bonds_to_the_slab_Å": {"Cl–Al": "2.15 to 2.59", "Cl–Ir": "2.38 to 2.51"}, "to_the_nearest_other_copy_Å": "3.11 to 3.63", "mean_bader_charge_e": -0.61, "work_function_eV": 6.16, "largest_move_of_a_slab_atom_Å": 0.58, "the_last_copy_is_bonded": "Cl to 2 Al and 1 Ir", "the_last_copy's_wavenumbers_cm-1": "159 179 264", "structure_Å": "Cl 3.47 4.91 2.74; Cl 0.13 1.89 1.78; Cl 7.83 0.02 2.13; Cl 1.64 8.03 1.74; Cl -0.89 9.80 2.13; Cl -0.06 5.28 1.96; Cl 6.82 7.93 1.78; Cl 7.00 4.54 1.96; Cl 5.30 1.79 1.74"}}, {"copies": 10, "per_nm²": 9.8, "mean_of_all_copies_eV": {"rev-vdW-DF2": -1.68, "r²SCAN+rVV10": -1.86, "optB88-vdW": -1.72, "RPBE": -1.19}, "in_rev-vdW-DF2": {"copies_by_their_bonds": {"Cl to 2 Al and 1 Ir": 5, "Cl to 1 Al and 1 Ir": 3, "Cl to 1 Ir": 1, "Cl to 1 Al": 1}, "bonds_to_the_slab_Å": {"Cl–Al": "2.15 to 2.64", "Cl–Ir": "2.39 to 2.55"}, "to_the_nearest_other_copy_Å": "3.03 to 3.40", "mean_bader_charge_e": -0.63, "work_function_eV": 5.91, "largest_move_of_a_slab_atom_Å": 1.59, "the_last_copy_is_bonded": "Cl to 2 Al and 1 Ir", "the_last_copy's_wavenumbers_cm-1": "131 171 261", "structure_Å": "Cl 5.73 8.85 1.73; Cl 1.58 4.21 1.79; Cl 2.62 7.35 2.13; Cl 1.04 1.18 3.23; Cl 6.63 0.83 1.71; Cl 4.11 2.42 2.23; Cl -2.09 6.60 2.06; Cl 0.07 9.01 1.76; Cl 8.85 3.18 2.00; Cl 5.11 5.49 1.77"}}, {"copies": 11, "per_nm²": 10.8, "mean_of_all_copies_eV": {"rev-vdW-DF2": -1.49, "r²SCAN+rVV10": -1.66, "optB88-vdW": -1.5, "RPBE": -0.96}, "in_rev-vdW-DF2": {"copies_by_their_bonds": {"Cl to 2 Al and 1 Ir": 6, "Cl to 1 Ir": 4, "Cl to 1 Al": 1}, "bonds_to_the_slab_Å": {"Cl–Al": "2.19 to 2.51", "Cl–Ir": "2.36 to 2.45"}, "to_the_nearest_other_copy_Å": "2.84 to 3.11", "mean_bader_charge_e": -0.56, "work_function_eV": 6.06, "largest_move_of_a_slab_atom_Å": 0.79, "the_last_copy_is_bonded": "Cl to 1 Al", "the_last_copy's_wavenumbers_cm-1": "54 202 275", "structure_Å": "Cl 4.48 2.70 2.09; Cl 0.02 5.50 1.83; Cl -1.01 2.21 2.09; Cl 4.84 5.77 1.68; Cl 2.55 7.48 2.13; Cl -0.02 9.22 1.83; Cl 7.34 4.10 1.64; Cl 6.55 0.81 1.64; Cl 7.87 7.25 2.13; Cl 5.57 8.96 1.68; Cl 1.74 2.46 2.98"}}, {"copies": 12, "per_nm²": 11.7, "each_further_copy_eV": {"rev-vdW-DF2": -0.49, "r²SCAN+rVV10": -0.9, "optB88-vdW": -0.24, "RPBE": 0.47, "range": "1.37 eV, 261% of their mean size (0.66 eV without RPBE)", "signs": "differ, but only by RPBE's"}, "mean_of_all_copies_eV": {"rev-vdW-DF2": -1.41, "r²SCAN+rVV10": -1.6, "optB88-vdW": -1.39, "RPBE": -0.84}, "in_rev-vdW-DF2": {"copies_by_their_bonds": {"Cl to 2 Al and 1 Ir": 8, "Cl to 1 Ir": 4}, "bonds_to_the_slab_Å": {"Cl–Al": "2.40", "Cl–Ir": "2.42 to 2.43"}, "to_the_nearest_other_copy_Å": "2.83 to 2.84", "mean_bader_charge_e": -0.55, "work_function_eV": 5.79, "largest_move_of_a_slab_atom_Å": 0.06, "the_last_copy_is_bonded": "Cl to 2 Al and 1 Ir", "the_last_copy's_wavenumbers_cm-1": "173 236 287", "structure_Å": "Cl 4.89 5.74 1.72; Cl 2.60 7.36 2.14; Cl -0.31 5.74 1.72; Cl 6.63 0.83 1.72; Cl 5.52 8.98 1.72; Cl 2.05 4.07 1.72; Cl 7.81 7.36 2.14; Cl 4.34 2.45 2.14; Cl 7.26 4.07 1.72; Cl -0.87 2.45 2.14; Cl 1.42 0.83 1.72; Cl 3.78 -0.84 1.72"}}], "denser_layers": "With 13 copies PET-MAD's relaxations left no such layer: one of the slab's atoms left its site (36 starts); two copies came within bonding distance (21 starts); a copy rose out of contact with the slab (7 starts). DFT didn't try that count. So the last row is where the search ended, and a real layer may saturate before or after it.", "unevenness": "In rev-vdW-DF2 these counts lie above patches of a thinner and a denser layer: 11 (0.47 eV a cell). Either the copies gather into islands, or the denser layer rebuilds the face, or the cell or the search missed a lower arrangement.", "whether_the_methods_agree_on_further_copies": {"margin_eV": 0.05, "on_each_member's_sign": {"agree": 7, "disagree": 1}, "on_each_pair's_order": {"agree": 22, "disagree": 0, "too_close_to_tell": 6}}, "doubts": ["Some of these results are doubtful; see the notes after them."], "notes_on_the_results": {"doubts": ["With 10 in the cell, atoms of the slab move by up to 1.6 Å, which the listed structures don't show. So those energies include a lifting of atoms or a rebuilding of the face, which wasn't searched for itself. They can lie several eV a cell above the lowest, so no further copy's energy is listed between such a row and the next."]}, "run_times": ["a search for a fragment's layers with the learned potential PET-MAD (80 atoms): 2,032 s on 16 vCPUs (AMD EPYC).", "anneals by molecular dynamics, and relaxations with a learned potential, and not DFT, 10 runs (65 to 76 atoms): 90 to 127 s each on one shared H100.", "relaxations with a learned potential, and not DFT, 10 runs (65 to 76 atoms): 1 to 3 s each on one shared H100.", "rev-vdW-DF2 relaxation of a slab in our DFT code, 38 runs (64 to 76 atoms): 18 to 102 s each on 16 vCPUs (AMD EPYC).", "rev-vdW-DF2 single point on a slab in our DFT code, with a search for lower electronic states, 12 runs (64 to 76 atoms): 18 to 279 s each on 16 vCPUs (AMD EPYC).", "r²SCAN+rVV10 single point on a slab in our DFT code, with a search for lower electronic states, 11 runs (64 to 76 atoms): 67 to 155 s each on 16 vCPUs (AMD EPYC).", "optB88-vdW single point on a slab in our DFT code, with a search for lower electronic states, 11 runs (64 to 76 atoms): 24 to 57 s each on 16 vCPUs (AMD EPYC).", "RPBE single point on a slab in our DFT code, with a search for lower electronic states, 11 runs (64 to 76 atoms): 18 to 49 s each on 16 vCPUs (AMD EPYC).", "rev-vdW-DF2 force constants of an adsorbate by finite differences in our DFT code, 10 runs (65 to 76 atoms): 67 to 105 s each on 16 vCPUs (AMD EPYC)."]}